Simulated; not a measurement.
{"formula": "Sr2CoRhO5", "space_group": "Cmc2_1", "property": "relaxed structure and formation energy", "method": {"name": "r²SCAN+U (U = 2.3 eV on Co)", "program": "dft", "known_error": "On oxides and halides with a U in our tests, it missed measured formation enthalpies by 0.03 eV per atom and volumes by 1% on average. Its competing phases and elements may have used any of our builds. Put on one zero, their energies agreed within 0.13 meV per atom in nine of ten, but about one magnetic run in fifty ended in another state."}, "notes": ["A learned potential took the relaxation's first steps, and DFT finished it. No distortion of lower symmetry was looked for, except any that an order of spins or orbitals brings, so the crystal may be unstable against one.", "The hull is built from a list of measured and predicted phases of these elements, in the same method. Most of those were relaxed by a learned potential and then loosely by DFT, which in a few left the potential's cell as it was.", "The energies of the metals with a U, and of O₂, F₂ and Cl₂, each have a shift that is fitted to measured formation enthalpies.", "A label such as Sr1 counts that element's sites, in the structure's order.", "The formation energy is relative to fcc Sr (ferromagnetic in r²SCAN, unlike the real metal; the moments lower that metal by about 8 meV per Sr atom), Co's fitted energy, fcc Rh and O₂'s fitted energy.", "Our list of phases has no other structure of this formula, so none was compared.", "Its gap is called direct or indirect in the zone of the magnetic cell, which is twice as large as the crystal's primitive cell and folds its bands.", "In our tests on oxides, the gap in r²SCAN with a U missed measured ones by 0.5 eV on average, and was about as often too wide as too narrow.", "r²SCAN+U can choose the wrong magnetic order, or give one to a crystal that really has none."], "caution": "Some of these results are doubtful; see the notes after them.", "structure": {"cell": {"a": 3.314, "b": 13.695, "c": 10.189}, "sites": [["Sr", "4a", 0, 0.1104, 0], ["Sr", "4a", 0, 0.1426, 0.3706], ["Co", "4a", 0, 0.4617, 0.2268], ["Rh", "4a", 0, 0.2086, 0.6589], ["O", "4a", 0, 0.0587, 0.6384], ["O", "4a", 0, 0.2847, 0.0341], ["O", "4a", 0, 0.3158, 0.2834], ["O", "4a", 0, 0.3626, 0.6783], ["O", "4a", 0, 0.5027, 0.3919]], "relaxed_in": "r²SCAN+U (U = 2.3 eV on Co)", "before_relaxation": {"source": "a calculated one from the Alexandria database", "space_group": "Cmc2_1", "cell": {"a": 3.35, "b": 14.112, "c": 10.255}, "sites": [["Sr", "4a", 0, 0.1105, 0], ["Sr", "4a", 0, 0.1383, 0.3647], ["Co", "4a", 0, 0.4518, 0.2227], ["Rh", "4a", 0, 0.2094, 0.6516], ["O", "4a", 0, 0.0611, 0.629], ["O", "4a", 0, 0.2831, 0.0256], ["O", "4a", 0, 0.3109, 0.2764], ["O", "4a", 0, 0.3574, 0.6745], ["O", "4a", 0, 0.4984, 0.3839]]}}, "values": {"formation_energy_eV_per_atom": -2.029, "energy_above_hull_meV_per_atom": 59, "band_gap_eV": 0.91, "gap_is_direct": false, "least_direct_gap_eV": 0.97, "density_g_per_cm3": 5.99, "volume_Å3_per_atom": 12.84, "magnetic_order": "antiferromagnetic", "kind_of_order_is_decided_in_this_method": true, "net_moment_μB_per_formula_unit": 0.0, "dimensions_of_bonding": 3, "is_polar": true, "nearest_neighbours_Å": {"Co–O": 1.77, "Rh–O": 2.06, "Sr–O": 2.41}, "neighbours": {"Sr1": "8 O at 2.41 to 2.94 Å", "Sr2": "8 O (7 at 2.53 to 2.57 and 1 at 2.96 Å)", "Co": "5 O (4 at 1.77 to 2.08 and 1 at 2.46 Å) [distorted CoO₅ trigonal bipyramid]", "Rh": "6 O at 2.06 to 2.12 Å [RhO₆ octahedron, angles 76 to 105°]", "O1": "2 Co at 1.91 Å, 1 Rh at 2.06 Å and 2 Sr at 2.71 and 2.96 Å", "O2": "2 Rh at 2.09 Å (105° apart) and 3 Sr (1 at 2.41 and 2 at 2.55 Å)", "O3": "1 Co at 2.08 Å, 2 Rh at 2.11 Å and 3 Sr (1 at 2.53 and 2 at 2.94 Å)", "O4": "1 Rh at 2.12 Å, 1 Co at 2.46 Å and 4 Sr (2 at 2.49 and 2 at 2.57 Å)", "O5": "1 Co at 1.77 Å and 4 Sr (2 at 2.52 and 2 at 2.54 Å)"}, "shortest_distances_of_other_pairs_Å": {"Co–Rh": 2.94, "Sr–Rh": 3.07, "Sr–Sr": 3.31, "Co–Co": 3.31, "Rh–Rh": 3.31, "Sr–Co": 3.32}, "lowest_mixture_of_other_formulas": [{"formula": "Sr3CoRhO6", "space_group": "P-1", "share_of_atoms": 0.643, "formation_energy_eV_per_atom": -2.29, "structure_is_by_analogy": true}, {"formula": "Sr6Rh5O15", "space_group": "R32", "share_of_atoms": 0.152, "formation_energy_eV_per_atom": -2.078, "structure_is_from": "the Materials Project"}, {"formula": "Co3O4", "space_group": "Fd-3m", "share_of_atoms": 0.123, "formation_energy_eV_per_atom": -1.309, "structure_is_from": "the Materials Project"}, {"formula": "SrRh2O4", "space_group": "Pnma", "share_of_atoms": 0.082, "formation_energy_eV_per_atom": -1.687, "structure_is_by_analogy": true}], "energy_above_that_mixture_meV_per_atom": 59}, "notes_on_the_results": {"notes": ["Through its 8 O, Sr1 shares faces with 3 Sr, edges with 3 Sr, 4 Co and 3 Rh, and corners with 4 Sr and 3 Rh. Through its 8 O, Sr2 shares faces with 3 Sr and 1 Rh, edges with 3 Sr, 2 Co and 2 Rh, and corners with 4 Sr, 3 Co and 2 Rh. Through its 5 O, Co shares edges with 6 Sr and 2 Rh, and corners with 3 Sr, 2 Co (Co–O–Co 121°) and 1 Rh. Through its 6 O, Rh shares a face with 1 Sr, edges with 5 Sr, 2 Co and 2 Rh, and corners with 5 Sr and 1 Co.", "Occupations of the d shells' natural orbitals, out of 1 for each spin, with U = 2.3 eV on Co: Co, majority 1.00 × 2, 0.99 × 3 and minority 1.00, 0.46, 0.28, 0.18, 0.16.", "The electrons with a U may settle in several states, and this is the lowest that a search found in this cell."]}, "run_times": {"relaxation_and_ground_state": ["The learned potential PET-OMat, first guess at the structure, which DFT may not use (18 atoms): 7 s on 4 vCPUs (Intel Xeon).", "r²SCAN+U single point, 7 runs: from 26 s (36 atoms, 12 k-points, spin-polarised, light settings) to 47 s (18 atoms, 96 k-points, spin-polarised, light settings) on 4 vCPUs, summing to 4.5 min.", "r²SCAN+U single point, 13 runs (spin-polarised): from 14 s (18 atoms, 144 k-points, light settings) to 1.8 min (72 atoms, 36 k-points, light settings) on 16 vCPUs (AMD EPYC), summing to 8.9 min.", "r²SCAN+U search for the lowest filling of the orbitals, 2 runs (spin-polarised, light settings): 64 s (36 atoms, 6 k-points) and 3.1 min (18 atoms, 10 k-points) on 4 vCPUs (AMD EPYC).", "r²SCAN+U relaxation, 2 runs (spin-polarised): 38 s (18 atoms, 80 k-points, 9 steps) and 68 s (36 atoms, 48 k-points, 6 steps) on 16 vCPUs (AMD EPYC).", "r²SCAN+U single point with band energies, 2 runs (36 atoms, 90 k-points, spin-polarised): 88 s (bands at 32 k-points) and 2.4 min (bands at 109 k-points) on 16 vCPUs (AMD EPYC).", "Together these used 4.5 vCPU-hours."]}}